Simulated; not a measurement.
{"formula": "K2IrBr2F4", "space_group": "C2/m", "property": "relaxed structure and formation energy", "method": {"name": "r²SCAN", "program": "Our DFT code, and our DFT code for spin–orbit coupling, in r²SCAN's locally collinear form", "known_error": "On oxides and halides in our tests, it missed measured formation enthalpies by 0.07 eV per atom and volumes by 1% on average. Its competing phases and elements may have used any of our builds. Put on one zero, their energies agreed within 0.13 meV per atom in nine of ten, but about one magnetic run in fifty ended in another state."}, "notes": ["The values with spin–orbit coupling rest on a further run, with no atom moved and the spins started along c. All the others leave it out. In our tests on six compounds, our DFT code and VASP differed by 0.01 eV per atom on average in the coupling's effect on the formation energy.", "The hull is built from a list of measured and predicted phases of these elements, in the same method. Most of those were relaxed by a learned potential and then loosely by DFT, which in a few left the potential's cell as it was.", "In our tests the cohesive energies of 22 transition metals missed by 0.4 eV per atom on average, and a compound carries its elements' errors in proportion.", "The formation energy is relative to bcc K, fcc Ir, solid Br₂ and F₂ molecules.", "Our list of phases has no other structure of this formula, so none was compared.", "The magnetic orders were compared without spin–orbit coupling, which is strong on Ir, and can change which is lowest.", "r²SCAN can choose the wrong magnetic order, or give one to a crystal that really has none."], "caution": "Some of these results are doubtful; see the notes after them.", "values": {"formation_energy_eV_per_atom": -1.964, "energy_above_hull_meV_per_atom": 21, "cohesive_energy_eV_per_atom": 3.63, "band_gap_eV": 0.5, "gap_is_direct": true, "least_direct_gap_eV": 0.5, "density_g_per_cm3": 4.19, "volume_Å3_per_atom": 22.3, "magnetic_order": "ferromagnetic", "kind_of_order_is_decided_in_this_method": false, "net_moment_μB_per_formula_unit": 1.0, "formation_energy_with_spin_orbit_eV_per_atom": -1.983, "band_gap_with_spin_orbit_eV": 0.58, "dimensions_of_bonding": 3, "is_polar": false, "nearest_neighbours_Å": {"Ir–F": 1.94, "Ir–Br": 2.49, "K–F": 2.73}, "neighbours": {"K": "4 F (2 at 2.73 and 2 at 2.78 Å) and 3 Br at 3.40 Å [1 more Br at 3.64 Å]", "Ir": "4 F at 1.94 Å and 2 Br at 2.49 Å [IrF₄Br₂ octahedron]", "Br": "1 Ir at 2.49 Å and 3 K at 3.40 Å", "F": "1 Ir at 1.94 Å and 2 K at 2.73 and 2.78 Å"}, "shortest_distances_of_other_pairs_Å": {"K–Ir": 3.67}, "lowest_mixture_of_other_formulas": [{"formula": "K2IrF6", "space_group": "P-3m1", "share_of_atoms": 0.667, "formation_energy_eV_per_atom": -2.426, "structure_is_from": "the Materials Project"}, {"formula": "K2IrBr6", "space_group": "P4/mnc", "share_of_atoms": 0.333, "formation_energy_eV_per_atom": -1.102, "structure_is_by_analogy": true}], "energy_above_that_mixture_meV_per_atom": 21}, "structure": {"cell": {"a": 10.744, "b": 6.497, "c": 7.04, "beta": 125.26}, "sites": [["K", "4i", 0.2583, 0, 0.8171], ["Ir", "2a", 0, 0, 0], ["Br", "4i", 0.2708, 0, 0.3448], ["F", "8j", 0.0524, 0.2114, 0.8634]], "relaxed_in": "r²SCAN", "before_relaxation": {"source": "a calculated one, made by putting other elements into a structure from the Materials Project or the Crystallography Open Database and relaxing it with the learned potential PET-OMat", "space_group": "C2/m", "cell": {"a": 10.949, "b": 6.562, "c": 7.472, "beta": 125.16}, "sites": [["K", "4i", 0.2522, 0, 0.8109], ["Ir", "2a", 0, 0, 0], ["Br", "4i", 0.2572, 0, 0.3482], ["F", "8j", 0.0644, 0.2122, 0.8853]]}}, "notes_on_the_results": {"notes": ["DFT reaches this structure both by itself and after a learned potential has taken the relaxation's first steps. No distortion of lower symmetry was looked for, except any that an order of spins or orbitals brings, so the crystal may be unstable against one.", "Another state ties with parallel spins, which are shown by convention.", "The lowest orders that were compared lie within 1 meV per magnetic atom of each other, so in this method the crystal would order only below about 10 K, if at all, unless other pairs of spins couple more strongly.", "The magnetic order is undecided, since the lowest states are too close to rank with confidence.", "The gap depends on the order: in r²SCAN and on the same k-points, another state, with opposed spins and no net moment, has a gap that is 0.09 eV wider.", "The band gap is direct, at the zone-boundary point k = (1, 0, 0). Both edges of the gap belong to the minority spin. Here k is in the reciprocal axes of the conventional cell.", "Without a U, the gap in r²SCAN of a compound with moments on an open d shell can be several times too narrow.", "Spin–orbit coupling takes its largest spin moment from 0.53 to 0.27 μB.", "The two runs' gaps are 0.61 eV with the coupling and 0.53 eV without it, and the gap that is given adds that change to the ground state's own. The spins' common axis was held where it started, and another may be lower in energy.", "With spin–orbit coupling, Ir's spin density can point many ways within each atom, and r²SCAN has no unique form for that. The run with it takes the locally collinear form, which follows the spin's direction at each point. The gap and Ir's spin can depend strongly on that choice, and on the code. The projected form, which is our DFT code's default and takes only the spin along one axis, tends to give narrower gaps, and the multicollinear form wider ones. None is known to be the most accurate. We haven't tested this form's energies or densities of states against another code."]}, "run_times": {"relaxation_and_ground_state": ["Our DFT code, r²SCAN single point, 8 runs: from 6 s (9 atoms, 60 k-points, light settings) to 21 s (9 atoms, 72 k-points, spin-polarised, light settings) on 4 vCPUs (Intel Xeon), summing to 1.7 min.", "Our DFT code, r²SCAN single point, 7 runs (spin-polarised): from 4 s (18 atoms, 36 k-points, light settings) to 11 s (9 atoms, 6×6×6 k-mesh) on 16 vCPUs, summing to 53 s.", "Our DFT code, r²SCAN relaxation, 3 runs (9 atoms, spin-polarised): from 11 s (48 k-points, 2 steps) to 27 s (45 k-points, 6 steps) on 16 vCPUs (Intel Xeon), summing to 52 s.", "Our DFT code, r²SCAN single point with band energies, 2 runs (9 atoms, 6×6×6 k-mesh, spin-polarised): 9 s (bands at 5 k-points) and 45 s (bands at 179 k-points) on 16 vCPUs (Intel Xeon).", "Our DFT code, r²SCAN single point with band energies (9 atoms, 60 k-points, bands at 14 k-points, spin-polarised): 36 s on 4 vCPUs (Intel Xeon).", "Our DFT code, r²SCAN+SOC single point with band energies (9 atoms, 60 k-points, bands at 14 k-points, with a search for the band edges over many further k-points): 3.1 min on 4 vCPUs (Intel Xeon).", "Together these used 64 vCPU-minutes."]}}